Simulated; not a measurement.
{"formula": "Sr3Au4In4", "space_group": "Immm", "property": "electric field gradients and quadrupole couplings", "method": {"name": "r²SCAN", "program": "dft", "known_error": "These runs use's own PAW data, which differ from the ground state's."}, "notes": ["The gradients are for atoms at rest. Vzz is the tensor's principal value of largest size. A coupling is the size of eQVzz/h, for the isotope's tabulated quadrupole moment Q (Stone, IAEA, INDC(NDS)-0833, 2021). A site's number counts its element's sites in the structure's order.", "Spin–orbit coupling is left out, which can move the gradients at and beside Au and In. In our tests it moved some heavy elements' by next to nothing, and Bi's in Bi₂Se₃ by over half."], "caution": "Some of these results are doubtful; see the notes after them.", "structure": {"cell": {"a": 4.549, "b": 7.901, "c": 15.621}, "sites": [["Sr", "2a", 0, 0, 0], ["Sr", "4j", 0.5, 0, 0.3776], ["Au", "4h", 0, 0.1903, 0.5], ["Au", "4i", 0, 0, 0.2189], ["In", "8l", 0, 0.3037, 0.3278]], "relaxed_in": "r²SCAN", "starting_structure": "a calculated one from the Alexandria database"}, "values": {"sites": {"Sr1": {"Vzz_1e21_V_per_m2": -1.92, "asymmetry": 0.96, "isotope": "87Sr", "quadrupole_coupling_size_MHz": 14.2, "highest_NQR_line_MHz": 2.18}, "Sr2": {"Vzz_1e21_V_per_m2": -3.82, "asymmetry": 0.74, "isotope": "87Sr", "quadrupole_coupling_size_MHz": 28.2, "highest_NQR_line_MHz": 4.49}, "Au1": {"Vzz_1e21_V_per_m2": -30.1, "asymmetry": 0.76, "Vzz_axis": "along c", "isotope": "197Au", "quadrupole_coupling_size_MHz": 398, "highest_NQR_line_MHz": 217}, "Au2": {"Vzz_1e21_V_per_m2": 14.1, "asymmetry": 0.74, "Vzz_axis": "along c", "isotope": "197Au", "quadrupole_coupling_size_MHz": 186, "highest_NQR_line_MHz": 101}, "In": {"Vzz_1e21_V_per_m2": 5.8, "asymmetry": 0.79, "isotope": "115In", "quadrupole_coupling_size_MHz": 108, "highest_NQR_line_MHz": 17.1}}}, "ground_state": {"method": "r²SCAN", "program": "dft", "energy_above_hull_meV_per_atom": 0, "magnetic_order": "none"}, "notes_on_the_results": {"notes": ["By Löwdin's projections in the DFT code, Au1's d orbitals hold 9.68 electrons, and dxy + dx²−y² − (dxz + dyz)/2 − dz² is +0.04, with z along the axis of Vzz; Au2's d orbitals hold 9.62 electrons, and dxy + dx²−y² − (dxz + dyz)/2 − dz² is −0.05, with z along the axis of Vzz. These counts move charge from anions to cations, so they compare only between sites with like neighbours, and to about 0.03 electron. A positive imbalance makes Vzz more positive, but uneven p orbitals, which aren't counted, often outweigh it.", "The gradient at Au1 and Au2 is less sure than the known error says. Those of linear gold(I) were 11 to 38% too small, and those of square-planar gold(III) up to 1.9 mm/s off, most of all where the measured one is near zero.", "At Sr1, Sr2 and In, a coarser mesh of k-points may change the gradient by up to a quarter, or by 0.04 × 10²¹ V/m² where it is small.", "Where the asymmetry is near 1, Vzz's sign and axis say little."]}, "run_times": {"this_property": ["r²SCAN single point with electric field gradients (11 atoms, 648 k-points): 1.7 min on 4 vCPUs (Intel Xeon).", "r²SCAN single point with electric field gradients on a coarser k-mesh as a check (11 atoms, 384 k-points): 46 s on 4 vCPUs (Intel Xeon).", "r²SCAN single point (11 atoms, 384 k-points): 18 s on 16 vCPUs (AMD EPYC).", "Together these used 15 vCPU-minutes."]}}